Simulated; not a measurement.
{"film": "Rh", "face": "Rh(111)", "precursor": "Rh(hfac)(CO)2", "co_reactants": ["H2"], "abbreviations": {"Hhfac": "hexafluoroacetylacetone (enol), C5H2O2F6", "hfac": "hexafluoroacetylacetonate, C5HO2F6"}, "about": "A calculated cycle of thermal atomic layer deposition (ALD), in growth on one face of the film itself, so it says nothing of nucleation on another material. Its values are calculated, and use a measurement only where they say so. The precursor and the process may never have been tried, and volatility wasn't calculated. * marks an adsorbed species, (g) a gas and (s) a solid. Formulas show which atoms are joined, and no multiple bonds.", "caveat": "In rev-vdW-DF2's tests of this slab with Cl, CO and an adatom, a finer k-mesh than the energies' moved an energy of adsorption by up to 0.01 eV (0.6%), a wider cell (where the site was the same) by 0.04 eV (2.1%), and more held layers by 0.06 eV (3.0%), where the percentages are of those energies' mean size. The clean slab has no moment in rev-vdW-DF2, but r²SCAN+rVV10 has a magnetic state that is 3 meV an atom lower, which isn't used.", "series": ["Thermal ALD on Rh(111) with H2, in which the metal's precursor changes", "Thermal ALD on Rh(111) from Rh(hfac)(CO)2, in which the co-reactant changes", "Thermal ALD from Rh(hfac)(CO)2 and H2, in which the film or its face changes"], "conditions": "Rh(hfac)(CO)2 at 10 Pa for 2 s, then H2 at 100 Pa for 10 s, each followed by 5 s in vacuum.", "method": {"slab": "The slab was cut from the crystal at rev-vdW-DF2's lattice (a = 3.811 Å), and is 6.6 Å thick, with its lowest 50% of atoms held.", "dft": "Plane-wave PAW DFT in our DFT code. Each adsorbed fragment and each step was calculated alone on a slab about 11 to 14 Å wide. Learned potentials proposed poses and paths, and rev-vdW-DF2 gave the structures and the adsorbates' harmonic vibrations. r²SCAN+rVV10, optB88-vdW and RPBE are single points on those. optB88-vdW is close kin to rev-vdW-DF2, so their agreement shows little. RPBE has no dispersion, and can leave a molecule unbound on those structures, which acts as a false barrier to its landing, so its kinetics means little for bulky precursors.", "network": "The steps were listed by rule: the loss of each ligand, the scissions of small fragments, chosen transfers of H and of ligands, and the ways to volatile products. A step outside that list may be faster. A metal complex or silane that any of our cycles doses is taken only in the pose in which it lands, even where a step makes it on the face. Some have a form that is lower by 0.2 to about 2 eV, so such a step can be far too slow. A larger ligand breaks down only by the one or two routes that a rough search with the learned potential PET-MAD found easiest, and takes H in one order. That choice matters: for one Ru precursor, adding other cycles' carbon fragments cut the growth 7 to 600 times, and the precursor's own deposition thousands of times.", "rates": "Harmonic transition-state theory, on the adsorbates' own modes less a saddle's lowest, with those under 50 cm⁻¹ raised to that, and ideal gases with their full entropy. There's no tunnelling, and equivalent paths count once. Diffusion and a molecule's landing in its adsorbed state are assumed to have no barrier. An atom joins or leaves a solid, with no barrier, as a bare adatom. On a flat face a lone one usually lies well above the solid, so the last ligand may leave more easily at a real step or island. A metal atom can also do so with one of the face's O, as at a kink, and in a further run with one halogen. Either can give etching, which may or may not be real. Where DFT's layers of a compound film's own elements, or of Al or Zn, gather into islands, atoms also pass straight between those and the solids, which can speed etching as well as growth, though a step's values are a lone adatom's. Other atoms first have to leave theirs.", "simulation": "Our own mean-field rate equations, with 15 sites a nm² and nothing fitted to measurements, ran from the clean face for up to 100 cycles. Residues can go on building up for thousands, so even a growth that isn't marked as still changing may later fall, or stop. By-products never return, one with a metal, Si or B but no C or H leaves no faster than its vapour pressure in that functional allows (where it isn't also a reactant, and the calculated solids and 100 Pa of O2 can make it up; RPBE's is often many powers of ten above the others', and can give false etching), and the face keeps its structure. In a cycle, residues stay on top and block the face, and a solid that their chemical potentials favour is only noted. The precursor was also run by itself, on the steps that all its cycles on this face share, and once more with its metal's carbides, nitrides, oxides and phosphides free to grow and one atomic layer of the film within reach. Any carbon of its own can also become graphite, with no barrier, in a third such run, and in no other. In those three its own O, and its N except on a nitride, are crowded as its other fragments are. No other solid has a surface of its own, so the model can miss the growth of an oxide that ends a real window. The cycles ended sooner only where they repeated exactly, or were very slow to integrate. Any others are marked as still changing if their deposit varied by over 5% plus 0.005 atoms a nm² in the last 30, unless they swing. A swing's mean can depend on the time steps. Bare foreign adatoms that are under 1e-20 a site name no solid, unless the face also holds islands of them, or bare carbon chains.", "crowding": "A fragment's binding weakens as in DFT's layers of it, or of one with the same two or more atoms other than H, and steeply beyond the densest, which a small cell can make too sharp for a large ligand. Any other, and NH3, is raised by the layer's spreading pressure times its van der Waals footprint, and if it's volatile by at most its binding. Any attraction in DFT's layers is left out, unless single atoms gather into islands. A gas with a calculated vapour pressure counts as volatile above 1e-4 Pa, a sharp switch that can itself start or stop the growth. Only this cycle's own layers lend their curves, so another cycle on this face may crowd the same fragment differently. A molecule that may lie on top of the layer takes almost no room, so one that evaporates slowly can pile up past a layer. A metal complex's saddle is raised as its reactants are, and any other by the mean of its two sides. There are no hydrogen bonds between unlike species, so NH3 and H2O are hindered too much. In 5678 of our rev-vdW-DF2 calculations of a fragment or a saddle in a layer of another, made after this rule was chosen, the mean rise was 0.52 eV, and 0.80 eV by this rule, whose mean error was 0.50 eV (77% of the rises' mean size). 40% of those layers were of O, CO, Cl or F, and 75% on pure metals. A full layer can jam, since a step's products need their whole size in it, which can give a false lack of growth. Growth can be very sensitive to those sizes: making one residue 7% smaller cut one cycle's a hundredfold, and giving fragments that differ only in H their own sizes, in place of one, moved some onsets by over 200 K, in several functionals alike. The model also assumes that H crowds only H, that bare metal atoms crowd only each other, that a co-reactant's own O, N, halogen, Si, B, Al or Zn species crowd only each other (but for O beside a halide or oxide precursor), and that all the rest crowd each other. In DFT's layers those groups do crowd each other. The assumption stands in for a real layer's defects and for reactions on top of it, so the groups' amounts can add up to more than a real face holds. One further run has a single group. Where a layer was calculated in two cells, and its lone fragment binds more strongly in the wider one than in the narrower, that gain is left out, as is any smaller repulsion."}, "checks_against_measurements": ["This model missed our pass mark against published processes (70% of each outcome right, and temperatures within 50 K, better than guessing their median and 75% in order). So did an earlier version, whose cases guided its changes. It ran at its own doses, on flat faces, and is fitted to no case, but wasn't built blind to any. Growth counted, self-limited or not, at any temperature that the paper tried, unless one foreign solid stayed favoured. The figures are rev-vdW-DF2's. Its new cases are too few for a pass. Of 6 processes that grew the metal, it grew it in 3, but all of those are just old cases with one more dose. In 6 that grew an oxide or a nitride, it grew no metal, but nothing else either. For 7 precursors, its temperatures of decomposition were a mean 219 K from the published ones (42% of the absolute temperature; +162 K with its sign), or 120 K (23%; +40 K) if their carbon can become graphite, against 85 K for guessing their median. Many of the published ones are only upper bounds, and one is disputed. On the old cases, which are no test of the changes, it grew the metal in 19 of the 24 that did (RPBE in 4, and rev-vdW-DF2 in 2 if every adsorbate crowds every other), and wrongly in 3 of the 11 that didn't. It was off by 78 K (16%; +58 K) in 18 lowest reported temperatures of growth, against 47 K for guessing, and by 267 K (50%; +255 K) in 8 of decomposition, or 126 K (24%; +37 K) with graphite, against 86 K. Temperatures outside 50 to 650 °C count as those ends, and without graphite 9 of the 15 precursors didn't decompose below 650 °C. Most of the processes that grew the metal burn the ligands of Ru, Rh or Ir, and none confirms the model's growth from a chloride, or of a silicide or an aluminide.", "Against the tabulated enthalpies of 26 whole reactions of 12 precursors (halides, carbonyls and RuO₄), for each molecule of precursor, the mean absolute error was 1.57 eV (47% of the mean size) in rev-vdW-DF2, 1.59 (47%) in r²SCAN+rVV10, 1.94 (57%) in optB88-vdW and 1.76 (52%) in RPBE. Every one was too far uphill in every method, so the methods' spread doesn't show this error. VASP repeated three of them in all but RPBE, and was a further 0.05 to 0.36 eV uphill (2% to 13% of the error). In rev-vdW-DF2, 93 differences between them of over 0.3 eV (5.1 on average) were 15% off, and 95% had the right sign. So rev-vdW-DF2 missed our pass mark (0.5 eV and 15%). For 3 that burn two precursors' ligands, the mean absolute error was 5.53 eV (8.9% of the mean size) in rev-vdW-DF2, 4.46 (7.1%) in r²SCAN+rVV10, 5.67 (9.1%) in optB88-vdW and 4.88 (7.8%) in RPBE. So rev-vdW-DF2 missed our pass mark (the same).", "Against 15 barriers of small molecules on Ru, Rh, Ir and NiAl, derived from measurements (three are those of functionals that match molecular beams, one of them RPBE), the mean absolute error was 0.41 eV (46% of the mean size) in rev-vdW-DF2, 0.50 (55%) in r²SCAN+rVV10, 0.35 (39%) in optB88-vdW and 0.16 (18%) in RPBE. On average rev-vdW-DF2 put the 7 from the gas 0.56 eV (77%) too low, the 5 splittings on the surface 0.29 eV (31%) too low and the 3 recombinations 0.28 eV (22%) too high. In rev-vdW-DF2, 29 differences between them of over 0.2 eV (0.87 on average) were 58% off, and 86% had the right sign. So rev-vdW-DF2 missed our pass mark (0.2 eV and 25%, with differences under 50% off and 85% right in sign). RPBE met it. Trends between faces are barely tested. No measured case had a halogen, a precursor or a large ligand, or was on Mo or a silicide.", "Against 9 binding energies of H, O and small molecules on Ru, Rh and Ir, derived from measurements, the mean absolute error was 0.33 eV (29% of the mean size) in rev-vdW-DF2, 0.49 (43%) in r²SCAN+rVV10, 0.33 (29%) in optB88-vdW and 0.29 (25%) in RPBE. In rev-vdW-DF2, all of them were too strong. RPBE's error is mostly that of NH₃ and two alkanes, which it binds too weakly or not at all. In rev-vdW-DF2, 7 differences between them of over 0.2 eV (0.61 on average) were 25% off, and 100% had the right sign. So rev-vdW-DF2 missed our pass mark (0.2 eV and 25%, with differences under 50% off and 85% right in sign). Trends between faces are barely tested. No measured case had a halogen, a precursor or a large ligand, or was on Mo or a compound."], "this_network": {"fragments": 56, "steps": {"with a saddle": 82, "with an estimated top": 1, "dropped, since a fragment of theirs falls apart by itself": 1}, "layers": 12}, "how_steps_are_given": "Each functional's list is the reaction energy and the barrier (electronic, in eV), and log10 of the rate constant per second at 200, 300 and 400 °C. All are for the bare face, and count from reactants that lie apart, so crowding changes them. A rate is the constant times each reactant's coverage, and a landing's is for one site at its dose's pressure. The bonds and the prefactor are rev-vdW-DF2's, and the prefactor goes with the electronic barrier at 300 °C. The lists of fastest steps rank only scissions, chosen transfers and desorption, and not additions or most other reverse steps, which may be faster.", "cycle": {"simulation": "rev-vdW-DF2's at 300 °C", "outcome": "self-limited growth", "its last cycle's balance for each Rh atom, to two figures, without traces but with side reactions, which an endless supply of gas can make huge": "Rh(hfac)(CO)2(g) + 5.4 H2(g) → Rh(s) + CF3CHO(g) + 3 CO(g) + 2 CH4(g) + 2.9 HF(g)", "route": "One closed route along that cycle's net flows, for one unit of Rh. Others run beside it, so its net reaction needn't be the balance.", "net": {"reaction": "Rh(hfac)(CO)2(g) + 11/2 H2(g) → Rh(s) + CF3CHO(g) + 3 CO(g) + 2 CH4(g) + 3 HF(g)", "electronic energy, and free energy at 200, 300 and 400 °C with each gas at 1 bar, in eV": {"rev-vdW-DF2": [-1.04, -2.96, -3.47, -3.96], "r²SCAN+rVV10": [-1.03, -2.96, -3.47, -3.96], "optB88-vdW": [-1.01, -2.93, -3.44, -3.93], "RPBE": [-2.06, -3.99, -4.5, -4.99]}, "agreement": "The functionals agree on the sign at 300 °C, where they differ by up to 1.06 eV, or 28% of its mean size.", "by_other_methods": {"about": "Enthalpy at 298 K, partly from measurement. The gases and the solid's free atoms are in each method, in Gaussians, with rev-vdW-DF2's vibrations. The atoms condense by their elements' measured enthalpies of sublimation (CRC Handbook, 2000), and a compound forms from its elements in rev-vdW-DF2. It has no spin–orbit coupling, whose lowering of a heavy atom would put deposition further downhill. No rate or simulation uses it. Against the tabulated enthalpies of 12 reductions of gaseous halides and oxides by H₂, the mean absolute error was 0.46 eV (20% of the mean size) in ωB97M-V, 0.55 (23%) in ωB97M(2) and 0.35 (15%) in CCSD(T). So ωB97M-V missed our pass mark (0.5 eV and 15%). On the 26 reactions by which the slabs' methods were checked, the mean absolute error was 0.72 eV (21% of the mean size) in ωB97M-V, 0.85 (25%) in ωB97M(2) and 0.32 (9.4%) in CCSD(T). On the 3 that burn ligands, the mean absolute error was 1.68 eV (2.7% of the mean size) in ωB97M-V, 1.68 (2.7%) in ωB97M(2) and 0.32 (2.1%) in CCSD(T) (on the 1 that gave a value). No scored case had Rh or Ir.", "enthalpy_at_25_°C_eV": {"CCSD(T)": -2.24, "ωB97M-V": -2.4, "ωB97M(2)": -1.96}}}, "doses": [{"dose": "Rh(hfac)(CO)2", "sum": "Rh(hfac)(CO)2(g) → Rh(s) + CF3CHO(g) + 1/2 CF3* + 3 CO(g) + 3/2 CF*", "steps": [{"step": "Rh(hfac)(CO)2(g) → Rh(hfac)(CO)2*", "rev-vdW-DF2": [-3.38, 0.0, 3.6, 3.6, 3.5], "r²SCAN+rVV10": [-4.25, 0.0, 3.6, 3.6, 3.5], "optB88-vdW": [-3.41, 0.0, 3.6, 3.6, 3.5], "RPBE": [-0.41, 0.0, 1.5, 0.8, 0.3]}, {"step": "Rh(hfac)(CO)2* → Rh(CO)2* + hfac*", "rev-vdW-DF2": [0.13, 0.87, 3.9, 5.5, 6.6], "r²SCAN+rVV10": [0.09, 0.89, 3.7, 5.3, 6.4], "optB88-vdW": [0.23, 0.9, 3.6, 5.2, 6.4], "RPBE": [0.11, 0.88, 3.8, 5.4, 6.5], "bonds_at_the_saddle": "Rh–O 2.37 Å", "log10_prefactor": 13.1}, {"step": "hfac* → CHC(CF3)O* + CF3CO*", "rev-vdW-DF2": [-0.02, 0.72, 6.4, 7.7, 8.6], "r²SCAN+rVV10": [-0.02, 0.78, 5.7, 7.1, 8.1], "optB88-vdW": [0.06, 0.77, 5.8, 7.2, 8.2], "RPBE": [-0.26, 0.6, 7.7, 8.8, 9.5], "bonds_at_the_saddle": "C–C 1.93 Å", "log10_prefactor": 14.0}, {"step": "CHC(CF3)O* → CC(CF3)O* + H*", "rev-vdW-DF2": [-0.05, 0.52, 8.6, 9.4, 10.0], "r²SCAN+rVV10": [-0.11, 0.52, 8.7, 9.5, 10.0], "optB88-vdW": [0.02, 0.59, 7.9, 8.8, 9.5], "RPBE": [-0.01, 0.57, 8.1, 9.0, 9.6], "bonds_at_the_saddle": "C–H 1.61 Å", "log10_prefactor": 14.0}, {"step": "CC(CF3)O* → CF3CO* + C*", "rev-vdW-DF2": [-0.1, 0.69, 6.0, 7.2, 8.1], "r²SCAN+rVV10": [-0.23, 0.67, 6.2, 7.4, 8.2], "optB88-vdW": [-0.08, 0.71, 5.8, 7.0, 7.9], "RPBE": [0.02, 0.7, 5.9, 7.1, 8.0], "bonds_at_the_saddle": "C–C 2.03 Å", "log10_prefactor": 13.3}, {"step": "CF3CO* + H* → CF3CHO*", "rev-vdW-DF2": [0.45, 0.7, 4.9, 6.3, 7.2], "r²SCAN+rVV10": [0.49, 0.74, 4.5, 5.9, 6.9], "optB88-vdW": [0.36, 0.69, 5.0, 6.3, 7.3], "RPBE": [0.43, 0.67, 5.2, 6.5, 7.4], "bonds_at_the_saddle": "C–H 1.38 Å", "log10_prefactor": 12.4}, {"step": "CF3CHO* → CF3CHO(g)", "rev-vdW-DF2": [1.24, 1.24, 5.6, 7.7, 9.2], "r²SCAN+rVV10": [1.63, 1.63, 1.5, 4.4, 6.4], "optB88-vdW": [1.29, 1.29, 5.1, 7.4, 8.9], "RPBE": [0.15, 0.15, 13.0, 13.1, 13.1], "log10_prefactor": 18.7}, {"step": "CF3CO* → CF3* + CO*", "rev-vdW-DF2": [-0.88, 1.38, -0.8, 1.7, 3.5], "r²SCAN+rVV10": [-0.92, 1.41, -1.0, 1.5, 3.3], "optB88-vdW": [-0.89, 1.4, -0.9, 1.6, 3.4], "RPBE": [-0.99, 1.37, -0.7, 1.8, 3.6], "bonds_at_the_saddle": "C–C 2.02 Å", "log10_prefactor": 13.9}, {"step": "Rh(CO)2* → Rh(CO)* + CO*", "rev-vdW-DF2": [0.16, 0.29, 10.0, 10.6, 11.0], "r²SCAN+rVV10": [0.25, 0.35, 9.4, 10.1, 10.5], "optB88-vdW": [0.13, 0.24, 10.6, 11.0, 11.4], "RPBE": [0.0, 0.12, 11.8, 12.0, 12.2], "bonds_at_the_saddle": "Rh–O 3.14 Å", "log10_prefactor": 13.1}, {"step": "CF3* → CF2* + F*", "times": "1/2", "rev-vdW-DF2": [-0.09, 0.35, 9.2, 9.8, 10.3], "r²SCAN+rVV10": [-0.21, 0.34, 9.3, 9.9, 10.3], "optB88-vdW": [-0.09, 0.34, 9.3, 9.9, 10.4], "RPBE": [0.11, 0.45, 8.1, 8.9, 9.5], "bonds_at_the_saddle": "C–F 1.94 Å", "log10_prefactor": 12.9}, {"step": "Rh(CO)* → Rh* + CO*", "rev-vdW-DF2": [0.14, 0.35, 9.2, 9.9, 10.3], "r²SCAN+rVV10": [0.17, 0.31, 9.6, 10.2, 10.6], "optB88-vdW": [0.18, 0.34, 9.3, 9.9, 10.4], "RPBE": [0.25, 0.42, 8.5, 9.3, 9.8], "bonds_at_the_saddle": "Rh–C 2.54 Å", "log10_prefactor": 12.9}, {"step": "CF2* → CF* + F*", "times": "1/2", "rev-vdW-DF2": [-0.68, 0.38, 9.0, 9.7, 10.2], "r²SCAN+rVV10": [-0.83, 0.38, 9.0, 9.7, 10.2], "optB88-vdW": [-0.67, 0.36, 9.2, 9.8, 10.3], "RPBE": [-0.57, 0.43, 8.5, 9.2, 9.8], "bonds_at_the_saddle": "F–C 1.85 Å", "log10_prefactor": 13.0}, {"step": "CO* → CO(g)", "times": "3", "rev-vdW-DF2": [2.1, 2.1, -5.7, -1.9, 0.7], "r²SCAN+rVV10": [2.3, 2.3, -7.8, -3.7, -0.8], "optB88-vdW": [2.0, 2.0, -4.6, -1.0, 1.5], "RPBE": [1.58, 1.58, -0.2, 2.7, 4.6], "log10_prefactor": 16.6}, {"step": "C* + F* → CF*", "rev-vdW-DF2": [-0.44, 1.05, 1.6, 3.5, 4.9], "r²SCAN+rVV10": [-0.21, 1.28, -0.8, 1.5, 3.2], "optB88-vdW": [-0.41, 1.06, 1.5, 3.4, 4.8], "RPBE": [-0.61, 0.95, 2.6, 4.4, 5.6], "bonds_at_the_saddle": "C–F 1.92 Å", "log10_prefactor": 12.8}, {"step": "Rh* → Rh(s)", "reaction_energy_eV": {"rev-vdW-DF2": -1.55, "r²SCAN+rVV10": -1.62, "optB88-vdW": -1.47, "RPBE": -1.36}}]}, {"dose": "H2", "sum": "1/2 CF3* + 11/2 H2(g) + 3/2 CF* → 2 CH4(g) + 3 HF(g)", "steps": [{"step": "CF3* → CF2* + F*", "times": "1/2", "values": "as above"}, {"step": "CF2* → CF* + F*", "times": "1/2", "values": "as above"}, {"step": "H2(g) → H2*", "times": "11/2", "rev-vdW-DF2": [-0.47, 0.0, 5.8, 5.7, 5.7], "r²SCAN+rVV10": [-0.65, 0.0, 5.8, 5.7, 5.7], "optB88-vdW": [-0.39, 0.0, 5.8, 5.7, 5.7], "RPBE": [-0.22, 0.0, 5.8, 5.7, 5.7]}, {"step": "CF* → C* + F*", "times": "2", "rev-vdW-DF2": [0.44, 1.49, -2.4, 0.3, 2.2], "r²SCAN+rVV10": [0.21, 1.49, -2.4, 0.3, 2.2], "optB88-vdW": [0.41, 1.47, -2.2, 0.5, 2.4], "RPBE": [0.61, 1.56, -3.2, -0.3, 1.7], "bonds_at_the_saddle": "C–F 1.92 Å", "log10_prefactor": 13.4}, {"step": "H2* → 2 H*", "times": "11/2", "rev-vdW-DF2": [-0.57, 0.02, 13.0, 13.1, 13.1], "r²SCAN+rVV10": [-0.62, 0.01, 13.0, 13.1, 13.1], "optB88-vdW": [-0.53, 0.04, 13.0, 13.1, 13.1], "RPBE": [-0.53, 0.03, 13.0, 13.1, 13.1], "bonds_at_the_saddle": "H–H 1.17 Å", "log10_prefactor": 13.3}, {"step": "C* + H* → CH*", "times": "2", "rev-vdW-DF2": [-0.28, 0.74, 5.5, 6.9, 7.8], "r²SCAN+rVV10": [-0.17, 0.82, 4.7, 6.2, 7.3], "optB88-vdW": [-0.35, 0.74, 5.5, 6.9, 7.9], "RPBE": [-0.37, 0.73, 5.6, 7.0, 8.0], "bonds_at_the_saddle": "C–H 1.61 Å", "log10_prefactor": 13.4}, {"step": "CH* + H* → CH2*", "times": "2", "rev-vdW-DF2": [0.59, 0.64, 6.3, 7.5, 8.4], "r²SCAN+rVV10": [0.65, 0.69, 5.7, 7.1, 8.0], "optB88-vdW": [0.56, 0.64, 6.3, 7.6, 8.4], "RPBE": [0.55, 0.62, 6.6, 7.8, 8.6], "bonds_at_the_saddle": "C–H 1.44 Å", "log10_prefactor": 13.2}, {"step": "CH2* + H* → CH3*", "times": "2", "rev-vdW-DF2": [0.18, 0.59, 6.7, 7.9, 8.7], "r²SCAN+rVV10": [0.23, 0.64, 6.1, 7.4, 8.3], "optB88-vdW": [0.12, 0.58, 6.8, 7.9, 8.8], "RPBE": [0.14, 0.58, 6.8, 7.9, 8.8], "bonds_at_the_saddle": "C–H 1.58 Å", "log10_prefactor": 13.1}, {"step": "CH3* + H* → CH4*", "times": "2", "rev-vdW-DF2": [0.05, 0.67, 6.7, 8.0, 9.0], "r²SCAN+rVV10": [0.22, 0.79, 5.3, 6.9, 8.1], "optB88-vdW": [-0.15, 0.57, 7.7, 8.9, 9.8], "RPBE": [-0.47, 0.44, 9.0, 10.0, 10.7], "bonds_at_the_saddle": "C–H 1.55 Å", "log10_prefactor": 13.9}, {"step": "CH4* → CH4(g)", "times": "2", "rev-vdW-DF2": [0.14, 0.14, 11.2, 11.3, 11.3], "r²SCAN+rVV10": [0.21, 0.21, 10.6, 10.8, 10.9], "optB88-vdW": [0.19, 0.19, 10.8, 10.9, 11.0], "RPBE": [-0.11, 0.0, 13.0, 13.1, 13.1], "log10_prefactor": 12.6}, {"step": "F* + H* → HF*", "times": "3", "rev-vdW-DF2": [0.21, 0.78, 6.0, 7.4, 8.3], "r²SCAN+rVV10": [0.47, 0.97, 3.9, 5.6, 6.9], "optB88-vdW": [0.2, 0.79, 5.9, 7.3, 8.3], "RPBE": [-0.13, 0.68, 7.0, 8.2, 9.0], "bonds_at_the_saddle": "F–H 1.39 Å", "log10_prefactor": 14.2}, {"step": "HF* → HF(g)", "times": "3", "rev-vdW-DF2": [0.19, 0.19, 11.6, 11.8, 12.0], "r²SCAN+rVV10": [0.25, 0.25, 11.0, 11.3, 11.5], "optB88-vdW": [0.21, 0.21, 11.4, 11.6, 11.8], "RPBE": [0.05, 0.05, 13.0, 13.0, 13.0], "log10_prefactor": 13.5}]}]}, "competing_reactions": {"fastest_steps_of_each_reactant_and_ligand": {"Rh(hfac)(CO)2*": [{"step": "Rh(hfac)(CO)2* → Rh(hfac)(CO)* + CO*", "rev-vdW-DF2": [0.09, 0.4, 9.3, 10.0, 10.6], "r²SCAN+rVV10": [0.2, 0.44, 8.9, 9.7, 10.3], "optB88-vdW": [0.09, 0.38, 9.5, 10.2, 10.7], "RPBE": [-0.15, 0.27, 10.7, 11.2, 11.6], "bonds_at_the_saddle": "Rh–C 2.93 Å", "log10_prefactor": 13.5}, {"step": "Rh(hfac)(CO)2* → Rh(CO)2* + hfac*", "values": "as above"}, {"step": "Rh(hfac)(CO)2* → Rh(CF3C(O)CC(CF3)O)(CO)2* + H*", "rev-vdW-DF2": [0.29, 1.36, 0.4, 2.7, 4.3], "r²SCAN+rVV10": [0.29, 1.48, -0.8, 1.7, 3.5], "optB88-vdW": [0.41, 1.49, -0.9, 1.6, 3.4], "RPBE": [0.26, 1.28, 1.3, 3.4, 5.0], "bonds_at_the_saddle": "C–H 1.58 Å", "log10_prefactor": 14.7}, {"step": "Rh(hfac)(CO)2* → Rh(hfac)(CO)2(g)", "rev-vdW-DF2": [3.38, 3.38, -16.6, -10.3, -5.9], "r²SCAN+rVV10": [4.25, 4.25, -25.9, -17.9, -12.4], "optB88-vdW": [3.41, 3.41, -16.9, -10.5, -6.1], "RPBE": [0.41, 0.41, 13.0, 13.1, 13.1], "log10_prefactor": 19.5}], "H2*": [{"step": "H2* → 2 H*", "values": "as above"}, {"step": "H2* → H2(g)", "rev-vdW-DF2": [0.47, 0.47, 9.4, 10.2, 10.7], "r²SCAN+rVV10": [0.65, 0.65, 7.4, 8.6, 9.3], "optB88-vdW": [0.39, 0.39, 10.3, 10.9, 11.3], "RPBE": [0.22, 0.22, 12.0, 12.3, 12.6], "log10_prefactor": 14.3}], "CO*": [{"step": "CO* → CO(g)", "values": "as above"}, {"step": "CO* → C* + O*", "rev-vdW-DF2": [0.96, 2.8, -16.9, -11.8, -8.2], "r²SCAN+rVV10": [0.79, 2.83, -17.2, -12.1, -8.4], "optB88-vdW": [1.0, 2.84, -17.4, -12.2, -8.5], "RPBE": [1.24, 3.04, -19.5, -13.9, -10.0], "bonds_at_the_saddle": "C–O 1.86 Å", "log10_prefactor": 12.8}], "hfac*": [{"step": "hfac* → CHC(CF3)O* + CF3CO*", "values": "as above"}, {"step": "hfac* → CF3C(O)CC(CF3)O* + H*", "rev-vdW-DF2": [0.19, 0.84, 6.0, 7.4, 8.3], "r²SCAN+rVV10": [0.27, 0.91, 5.3, 6.8, 7.8], "optB88-vdW": [0.23, 0.94, 5.0, 6.5, 7.6], "RPBE": [-0.14, 0.83, 6.2, 7.5, 8.4], "bonds_at_the_saddle": "C–H 1.66 Å", "log10_prefactor": 14.8}]}, "the_precursor_alone": {"about": "One dose and purge of the precursor on the clean face at 400 °C, in rev-vdW-DF2's simulation.", "gases_given_off_less_taken_up_per_nm2": {"CO(g)": 10, "Rh(hfac)(CO)2(g)": -3.1, "CF3CHO(g)": 2.0, "HF(g)": 0.38, "H2(g)": 0.37}, "left_on_each_nm2": {"CF*": 5.8, "F*": 2.0, "CF3*": 1.5}, "one_of_its_routes": "Rh(hfac)(CO)2(g) → Rh(s) + CF3CHO(g) + 1/2 CF3* + 3 CO(g) + 3/2 CF*", "steps": [{"step": "Rh(hfac)(CO)2(g) → Rh(hfac)(CO)2*", "values": "as above"}, {"step": "Rh(hfac)(CO)2* → Rh(hfac)(CO)* + CO*", "values": "as above"}, {"step": "Rh(hfac)(CO)* → Rh(CO)* + hfac*", "rev-vdW-DF2": [0.21, 5.8, 7.0, 7.9], "r²SCAN+rVV10": [0.14, 0.6, 6.5, 7.6, 8.3], "optB88-vdW": [0.28, 0.72, 5.1, 6.4, 7.4], "RPBE": [0.25, 0.81, 4.2, 5.7, 6.7], "bonds_at_the_saddle": "Rh–O 2.77 Å", "log10_prefactor": 12.8}, {"step": "hfac* → CF3C(O)CC(CF3)O* + H*", "values": "as above"}, {"step": "CF3C(O)CC(CF3)O* → CC(CF3)O* + CF3CO*", "rev-vdW-DF2": [-0.26, 0.64, 6.4, 7.5, 8.3], "r²SCAN+rVV10": [-0.39, 0.61, 6.8, 7.8, 8.5], "optB88-vdW": [-0.15, 0.74, 5.4, 6.7, 7.6], "RPBE": [-0.13, 0.85, 4.2, 5.6, 6.7], "bonds_at_the_saddle": "C–C 1.95 Å", "log10_prefactor": 13.1}, {"step": "CC(CF3)O* → CF3CO* + C*", "values": "as above"}, {"step": "CF3CO* + H* → CF3CHO*", "values": "as above"}, {"step": "CF3CHO* → CF3CHO(g)", "values": "as above"}, {"step": "CF3CO* → CF3* + CO*", "values": "as above"}, {"step": "CF3* → CF2* + F*", "times": "1/2", "values": "as above"}, {"step": "Rh(CO)* → Rh* + CO*", "values": "as above"}, {"step": "CF2* → CF* + F*", "times": "1/2", "values": "as above"}, {"step": "CO* → CO(g)", "times": "3", "values": "as above"}, {"step": "C* + F* → CF*", "values": "as above"}, {"step": "Rh* → Rh(s)", "values": "as above"}]}, "by_thermodynamics": {"about": "Each reactant's most favourable overall reaction by itself or with the film, whatever its rate, among the calculated solids and this network's gases, by rev-vdW-DF2's free energy at 300 °C.", "Rh(hfac)(CO)2": {"reaction": "Rh(hfac)(CO)2(g) → RhF3(s) + 4 C(s) + CHF3(g) + 2 CO2(g)", "electronic energy, and free energy at 200, 300 and 400 °C with each gas at 1 bar, in eV": {"rev-vdW-DF2": [-2.44, -3.49, -3.69, -3.89], "r²SCAN+rVV10": [-2.92, -3.97, -4.17, -4.37], "optB88-vdW": [-2.77, -3.82, -4.02, -4.22], "RPBE": [-1.55, -2.6, -2.8, -3.0]}, "agreement": "The functionals agree on the sign at 300 °C, where they differ by up to 1.37 eV, or 37% of its mean size."}, "H2": "none"}, "decomposition_in_the_gas": {"method": "Single points in Gaussian bases in our DFT code, on PBE0-D3(BJ) structures, for the single steps that a search with the learned potential OrbMol-v2 found likeliest. Saddles have transition-state theory's rates, and bonds that break without one a ceiling, from rejoining at every collision. The rates are for 10 Pa of the vapour in 100 Pa of N2, and are forward ones alone, so less is lost where the products rejoin. Surfaces, chains and routes of several steps aren't counted, and can be far faster. Against 5 measured rates of silanes' and aluminium alkyls' eliminations at high pressure, the rates were off by a mean factor of 18.1 in ωB97M-V, 19.8 in PBE0-D3(BJ) and 86.0 in r²SCAN-D4. As free-energy barriers, in ωB97M-V, 8 differences between them of over 0.2 eV (0.68 on average) were 29% off, and 100% had the right sign. So ωB97M-V missed our pass mark (tenfold, with differences under 50% off and 85% right in sign). No transition metal's rate was checked, nor the slowing at low pressure. These rates aren't in the simulation.", "Rh(hfac)(CO)2": {"fastest_at_400_°C": "Rh(hfac)(CO)2 → Rh(hfac)(CO) + CO", "log10 of a ceiling on the calculated channels' forward rate per second at 200, 300 and 400 °C": {"ωB97M-V": [-3.6, 0.2, 2.9], "PBE0-D3(BJ)": [-6.6, -2.2, 0.8], "r²SCAN-D4": [-8.3, -3.6, -0.4], "ωB97M(2)": [-6.4, -2.1, 1.0], "CCSD(T)": [-5.9, -1.6, 1.3]}}, "H2": {"fastest_at_400_°C": "H2 → 2 H", "log10 of a ceiling on the calculated channels' forward rate per second at 200, 300 and 400 °C": {"ωB97M-V": [-39.8, -31.6, -25.8], "PBE0-D3(BJ)": [-38.0, -30.1, -24.5], "r²SCAN-D4": [-39.4, -31.3, -25.6], "ωB97M(2)": [-39.8, -31.6, -25.8], "CCSD(T)": [-40.2, -31.9, -26.1]}}}}, "simulated_growth": {"about": "Simulated every 25 °C. Growth is the metal's atoms a nm² in the last cycle, and counts from 0.15. It's unlimited, as in chemical vapour deposition, if it's over 30 or if a dose of the precursor by itself still deposits over a quarter as much after 200 to 1,900 s of it, on the shared steps, which lack any traps or routes that this cycle's add. That deposit may then still be changing, by tenfold or more. What one reactant deposits otherwise is named at about that share, and etching is a net loss of the metal. Such rates assume an endless supply of gas. Self-limited growth needn't be saturated, since the cycle may clear the residues that stop a reactant by itself. A window is where growth is self-limited, the metal's share of the deposit is within 9 at.% of the film's, the precursor doesn't go on depositing with its residues, and no foreign solid is named. One is named only if it's favoured at the end of every dose (in unlimited growth, of the precursor's), among the elements and the incomplete set of compounds, nearly all binary, that were calculated. The face also has to hold over one atom a nm² of each of its foreign elements, even if only in whole ligands, so a solid may be favoured within a window too. Of several, the one that gains most for each of its atoms is named, though another may be more stable. Where the cycles swing, and no solid passes that test in all of them, one that passes it in over half of them is named. All four functionals put every checked deposition from a halide, a carbonyl or RuO4 too far uphill, by about half of its enthalpy's mean size, so a lack of growth, or etching, may be false even where they agree.", "doubt": "The precursor's carbon has no sink in the model's main runs, so any that stays shuts the face, and limits the growth by assumption. A lack of deposition by the precursor alone, or a window's upper end, is therefore no sign that it's stable. In the other limit, if its carbon can also become graphite with no barrier, which may be too easy, the precursor alone still stops up to 650 °C in rev-vdW-DF2. Other residues, or fragments that don't reach bare C, can still shut the face, so that is no sign of stability either. At 300 to 325 °C in RPBE the cycles don't settle, but swing, and their mean is given. Such swings need the model's uniform layer, and may not be real.", "rev-vdW-DF2": {"outcomes": {"50 to 100 °C": "no growth of Rh, with solid C favoured", "125 °C": "self-limited growth, with solid C favoured", "150 °C": "self-limited growth", "175 °C": "self-limited growth, with solid C favoured", "200 to 650 °C": "self-limited growth"}, "°C": [100, 150, 200, 250, 300, 350, 400], "Rh in a cycle": [0.013, 0.75, 2.9, 3.7, 3.6, 3.3, 3.1], "Rh from the precursor alone, with no sink for its carbon": [0, 0, 0, 0, 0, 0, 0], "Rh from the precursor alone, if its residues can form solids, and its carbon graphite, with no barrier": [0, 0, 0, 0, 0, 0, 0], "C left in broken ligands by its first dose": [6.3, 7.3, 10, 12, 7.9, 7.4, 7.3], "at_100_°C_where_the_cycles_give_no_growth": {"left_on_each_nm2": {"CO*": 12, "H*": 0.14}, "most_limiting_step": "CO* → CO(g), in the dose and purge of H2. Its barrier on the bare face is 2.10 eV. Made ten times faster both ways, it raises the growth a few cycles later from 0.013 to 0.056, the most of 14 tried that pile up no residue. Over the last 20 of 200 more cycles the mean growth is 0.072 with that haste, and 0.013 without."}}, "r²SCAN+rVV10": {"outcomes": {"50 to 125 °C": "no growth of Rh, with solid C favoured", "150 °C": "no growth of Rh", "175 to 650 °C": "self-limited growth"}, "°C": [100, 150, 200, 250, 300, 350, 400], "Rh in a cycle": [0, 0.034, 1.4, 3.5, 3.9, 3.8, 3.6], "Rh from the precursor alone, with no sink for its carbon": [0.015, 0.0063, 0, 0, 0, 0, 0], "Rh from the precursor alone, if its residues can form solids, and its carbon graphite, with no barrier": [0.026, 0.0074, 0, 0, 0, 0, 0], "C left in broken ligands by its first dose": [6.9, 7.1, 8.1, 12, 12, 7.8, 7.6], "at_150_°C_where_the_cycles_give_no_growth": {"left_on_each_nm2": {"CO*": 12, "H*": 1.2}, "most_limiting_step": "CO* → CO(g), in the dose and purge of Rh(hfac)(CO)2. Its barrier on the bare face is 2.30 eV. Made ten times faster both ways, it raises the growth a few cycles later from 0.034 to 0.21, the most of 13 tried that pile up no residue. Over the last 20 of 200 more cycles the mean growth is 0.21 with that haste, and 0.034 without."}}, "optB88-vdW": {"outcomes": {"50 to 100 °C": "no growth of Rh, with solid C favoured", "125 °C": "self-limited growth, with solid C favoured", "150 to 650 °C": "self-limited growth"}, "°C": [100, 150, 200, 250, 300, 350, 400], "Rh in a cycle": [0.05, 1.3, 3.1, 3.3, 3.3, 3.1, 2.9], "Rh from the precursor alone, with no sink for its carbon": [0, 0, 0, 0, 0, 0, 0], "Rh from the precursor alone, if its residues can form solids, and its carbon graphite, with no barrier": [0.0059, 0, 0, 0, 0, 0, 0], "C left in broken ligands by its first dose": [6.5, 8.0, 11, 11, 7.4, 7.2, 7.1], "at_100_°C_where_the_cycles_give_no_growth": {"left_on_each_nm2": {"CO*": 11, "CC(CF3)O*": 0.17}, "most_limiting_step": "CO* → CO(g), in the dose and purge of H2. Its barrier on the bare face is 2.00 eV. Made ten times faster both ways, it raises the growth a few cycles later from 0.05 to 0.17, the most of 14 tried that pile up no residue. Over the last 20 of 200 more cycles the mean growth is 0.17 with that haste, and 0.05 without."}}, "RPBE": {"outcomes": {"50 to 150 °C": "no growth of Rh", "175 to 275 °C": "no growth of Rh, with solid C favoured", "300 to 650 °C": "self-limited growth"}, "°C": [100, 150, 200, 250, 300, 350, 400], "Rh in a cycle": [0, 0.026, 0.012, 0.068, 0.18, 0.26, 0.29], "Rh from the precursor alone, with no sink for its carbon": [0, 0, 0, 0, 0, 0, 0], "Rh from the precursor alone, if its residues can form solids, and its carbon graphite, with no barrier": [0, 0, 0, 0, 0, 0, 0], "where_the_layer_swings_from_cycle_to_cycle_so_that_the_last_ones'_mean_is_given": "300 to 325 °C", "C left in broken ligands by its first dose": [0.51, 0.56, 0.65, 1.6, 1.7, 1.5, 1.4], "at_275_°C_where_the_cycles_give_no_growth": {"left_on_each_nm2": {"C*": 0.98, "CF*": 0.33}, "most_limiting_step": "CH3* + H* → CH4*, in the dose and purge of H2. Its barrier on the bare face is 0.44 eV. Made ten times faster both ways, it raises the growth a few cycles later from 0.12 to 0.34, the most of 19 tried that pile up no residue. Over the last 20 of 200 more cycles the mean growth is 0.34 with that haste, and 0.12 without."}}, "rev-vdW-DF2, if every adsorbate crowds every other": {"50 to 125 °C": "no growth of Rh, with solid C favoured", "150 °C": "self-limited growth", "175 °C": "self-limited growth, with solid C favoured", "200 to 225 °C": "self-limited growth", "250 °C": "no growth of Rh", "275 to 300 °C": "self-limited growth, with solid C favoured", "325 to 650 °C": "self-limited growth"}}, "one_simulated_cycle": {"about": "Cycle 13 of rev-vdW-DF2's simulation at 300 °C, on each nm². Only the largest amounts are given.", "doses": [{"dose": "Rh(hfac)(CO)2", "gases_given_off_less_taken_up": {"CO(g)": 11, "Rh(hfac)(CO)2(g)": -3.6, "CF3CHO(g)": 3.2, "H2(g)": 0.19, "HF(g)": 0.029}, "left_after_its_purge": {"CF*": 6.3, "F*": 1.2, "CF3*": 1.0, "CF3CO*": 0.49}}, {"dose": "H2", "gases_given_off_less_taken_up": {"H2(g)": -20, "HF(g)": 10, "CH4(g)": 7.1, "CF3CHO(g)": 0.48}, "left_after_its_purge": {"C*": 0.22}}]}, "simulated_window_up_to_400_°C": {"rev-vdW-DF2": "150 and 200 to 400 °C", "r²SCAN+rVV10": "175 to 400 °C", "optB88-vdW": "150 to 400 °C", "RPBE": "300 to 400 °C", "agreement": "All have one, and share 300 to 400 °C.", "rev-vdW-DF2, if every adsorbate crowds every other": "150, 200 to 225 and 325 to 400 °C", "what the precursor's own deposition leaves of each window if its carbon can also become graphite with no barrier": {"rev-vdW-DF2": "150 and 200 to 400 °C", "r²SCAN+rVV10": "175 to 400 °C", "optB88-vdW": "150 to 400 °C", "RPBE": "300 to 400 °C"}, "caveat": "Within rev-vdW-DF2's window, a long dose of the precursor by itself favours solid RhF3. It might go on decomposing on that solid, which the model can't show, so a real window may end far lower.", "solids_within_a_cycle": "At 300 °C rev-vdW-DF2 favours solid C after Rh(hfac)(CO)2, by 0.74 eV an atom. The model keeps such atoms on top, for another dose to remove, so a real film may be less pure, or that solid.", "self-limited growth, without the window's other conditions": {"rev-vdW-DF2": "125 to 400 °C", "r²SCAN+rVV10": "175 to 400 °C", "optB88-vdW": "125 to 400 °C", "RPBE": "300 to 400 °C"}}}